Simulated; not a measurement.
{"material": "amorphous Nb₂O₅ on monolayer WS₂", "family": "amorphous insulators on monolayer channels", "design": {"channel": "WS2", "host": "Nb", "guest": null, "share": 0.4, "nitrogen": 0}, "what": "one periodic stack of amorphous Nb₂O₅ and monolayer WS₂, with two interfaces", "formula": "Nb32W12H8O84S24", "method": "A stack is periodic, with one perfect trigonal prismatic sheet of 12 formula units between the two faces of a film of the insulator. The film was melted and quenched alone by the learned potential PET-MAD, with every mass set to 25 u, and four hydrogens on each face, which extra anions balance (two H₂O in an oxide). Restraints kept it within 21 Å, the anions apart, and each hydrogen on an anion near its face. That potential, with D3's dispersion, laid the sheet on the film and set the stack's height. Then r²SCAN+rVV10 relaxed its atoms for up to about eight steps at Γ, and r²SCAN at one other k-point lined up the sheet and the film's middle by the potentials at their atoms. The insulator's edges are medians over 6 cells of the glass alone, which PET-MAD quenched and r²SCAN relaxed. They are from PBE0 with 1/ε∞ of exact exchange, in one snapshot of PET-MAD's zero-point and 300 K vibrations. The sheet is cut from the 2H crystal, as r²SCAN+rVV10 relaxes that. Its edges are the free sheet's in HSE06, each moved as spin–orbit coupling moves r²SCAN's. The code is our DFT code, but for the crystal, the spin–orbit shifts and the glass's ε∞, which are VASP's.", "check_against_measurements": {"summary": "This method failed its check, against 20 barriers for holes by photoemission on MoS₂ and WS₂ of one or more layers. A change of insulator was 1.31 eV off (root mean square), where 0.5 was allowed and predicting no change gives 1.28. The values were 1.0 eV off, and the worst, one each of TiO₂ and ZnO, 2.5 eV. Three changes of channel on silica were 0.95 eV off, against 0.57. Six conduction edges by internal photoemission were from 0.4 eV too low to 1.4 eV too high. These figures are from before hydrogen was tethered to the anions in the melt. The channel's gap, which the barrier for electrons subtracts, is unchecked, as are the density, the permittivity and the bonds.", "properties": {}}, "caveats": ["The barriers rest on the dipoles of the film's faces, which the potential and the assumed amount of hydrogen set, and the standard errors leave that out. The potential feels no long-range field, and nothing keeps a film unpolarised. So a stack's barriers are for the film's middle, between faces whose own can differ by 2 eV. An insulator that is grown on a sheet may meet it quite differently, and its screening of the sheet's gap isn't included.", "A stack has a gap if r²SCAN gives it over 0.3 eV at its one k-point. The others are averaged in, and the mean is unsound if they are the majority.", "By our own rule, a cell is partly crystallised if its cations' strongest Bragg peak is over half a perfect crystal's. Glassy ones have 0.15 to 0.4 of it, and some lie between.", "The hybrid's gaps of these glasses can miss those of real films by about 2 eV either way. Silica's is 9.9 eV against a measured 8.9 (Afanas'ev and Stesmans, 2000).", "The quick quench leaves defects in some films, such as molecules of water, or silicon with under four anions."], "this_stack": {"electron_barrier_ev": -0.419, "hole_barrier_ev": 3.597, "r2scan_gap_at_one_k_point_ev": 1.04}, "mean_of_all_stacks": {"electron_barrier_ev": -0.037, "hole_barrier_ev": 3.216, "percent_with_a_gap": 100.0}, "partly_crystallised": false, "strongest_bragg_peak_of_the_cations": 0.323, "closest_pair_across_without_hydrogen": {"atoms": "S–O", "angstrom": 3.08}, "hydrogens_on_no_anion": 0, "oxygens_with_two_or_more_hydrogens": 1, "quench_ps": 14.7, "structure_from_learned_potential": {"lattice_angstrom": [[10.97, 0.0, 0.0], [-5.485, 9.5, 0.0], [0.0, 0.0, 27.117]], "sites_fractional": [["W", 0.1637, 0.6646, 0.0658], ["S", 0.8315, 0.3312, 0.008], ["S", 0.8296, 0.332, 0.1229], ["W", 0.3301, 0.9973, 0.0649], ["S", 0.9977, 0.6642, 0.0076], ["S", 0.9967, 0.665, 0.1228], ["W", 0.1639, 0.1645, 0.0656], ["S", 0.8292, 0.8307, 0.0076], ["S", 0.8308, 0.8315, 0.1226], ["W", 0.33, 0.4972, 0.0669], ["S", 0.9971, 0.1655, 0.0082], ["S", 0.9963, 0.1634, 0.1233], ["W", 0.4966, 0.8306, 0.0653], ["S", 0.1637, 0.497, 0.0093], ["S", 0.1629, 0.4989, 0.1243], ["W", 0.4968, 0.331, 0.0657], ["S", 0.1632, 0.9978, 0.0073], ["S", 0.1636, 0.9972, 0.1224], ["W", 0.6628, 0.664, 0.0655], ["S", 0.3303, 0.3322, 0.0083], ["S", 0.3303, 0.33, 0.1239], ["W", 0.8304, 0.9979, 0.0652], ["S", 0.4947, 0.6622, 0.0088], ["S", 0.4981, 0.6662, 0.1237], ["W", 0.664, 0.1649, 0.0653], ["S", 0.3301, 0.8296, 0.0076], ["S", 0.331, 0.8321, 0.1227], ["W", 0.8301, 0.4979, 0.0652], ["S", 0.4976, 0.1647, 0.0077], ["S", 0.4969, 0.1637, 0.1228], ["W", 0.9971, 0.831, 0.065], ["S", 0.663, 0.4979, 0.0078], ["S", 0.6639, 0.4985, 0.1231], ["W", 0.9969, 0.3311, 0.0664], ["S", 0.6635, 0.9975, 0.0078], ["S", 0.664, 0.9982, 0.1228], ["O", 0.7188, 0.2041, 0.4312], ["O", 0.0751, 0.031, 0.518], ["O", 0.3224, 0.0553, 0.6814], ["O", 0.4921, 0.7536, 0.4336], ["O", 0.0456, 0.8508, 0.2226], ["Nb", 0.2107, 0.9682, 0.5069], ["O", 0.4241, 0.3722, 0.4517], ["Nb", 0.0531, 0.1758, 0.4909], ["O", 0.5927, 0.7527, 0.3325], ["O", 0.0323, 0.267, 0.6336], ["O", 0.0316, 0.4941, 0.353], ["Nb", 0.7621, 0.8995, 0.7889], ["O", 0.2133, 0.9894, 0.4373], ["O", 0.1527, 0.1946, 0.4331], ["O", 0.6516, 0.9176, 0.737], ["Nb", 0.0384, 0.2773, 0.7044], ["O", 0.553, 0.2028, 0.6216], ["O", 0.0545, 0.4579, 0.7974], ["Nb", 0.1797, 0.0609, 0.7294], ["O", 0.1646, 0.6137, 0.4346], ["O", 0.6009, 0.5032, 0.755], ["O", 0.1312, 0.5823, 0.5339], ["O", 0.819, 0.2714, 0.2326], ["Nb", 0.9592, 0.3473, 0.2848], ["O", 0.3727, 0.8212, 0.6313], ["O", 0.0953, 0.299, 0.851], ["O", 0.3528, 0.242, 0.7426], ["O", 0.7892, 0.303, 0.7951], ["O", 0.87, 0.304, 0.8891], ["O", 0.6339, 0.1695, 0.5304], ["O", 0.1535, 0.4879, 0.2644], ["O", 0.0749, 0.1097, 0.6926], ["Nb", 0.4967, 0.5313, 0.5891], ["Nb", 0.9175, 0.2445, 0.8284], ["O", 0.0461, 0.7733, 0.5063], ["O", 0.9323, 0.1685, 0.7573], ["O", 0.8161, 0.2175, 0.3317], ["Nb", 0.2707, 0.8365, 0.6912], ["Nb", 0.6077, 0.615, 0.2843], ["Nb", 0.4071, 0.4424, 0.7527], ["O", 0.2206, 0.3937, 0.7229], ["Nb", 0.1615, 0.658, 0.283], ["O", 0.509, 0.4763, 0.3418], ["O", 0.3328, 0.6983, 0.811], ["O", 0.2991, 0.0858, 0.5701], ["O", 0.6385, 0.6667, 0.6306], ["O", 0.4839, 0.2103, 0.379], ["O", 0.5265, 0.3872, 0.5601], ["O", 0.5643, 0.2038, 0.2946], ["O", 0.1243, 0.8535, 0.731], ["O", 0.9393, 0.514, 0.2761], ["O", 0.3028, 0.8706, 0.5326], ["O", 0.0124, 0.9968, 0.3093], ["O", 0.1311, 0.7996, 0.6299], ["O", 0.8481, 0.8072, 0.8245], ["O", 0.7669, 0.7643, 0.2484], ["O", 0.1773, 0.5533, 0.8996], ["Nb", 0.1325, 0.1946, 0.3002], ["Nb", 0.0026, 0.7945, 0.7981], ["O", 0.6357, 0.2815, 0.7207], ["O", 0.0937, 0.3079, 0.3421], ["O", 0.1318, 0.5573, 0.6238], ["O", 0.5864, 0.7914, 0.9127], ["O", 0.5864, 0.7725, 0.811], ["Nb", 0.6887, 0.6296, 0.6969], ["O", 0.7374, 0.4014, 0.3608], ["O", 0.5832, 0.4452, 0.2604], ["Nb", 0.4902, 0.2419, 0.6798], ["O", 0.8548, 0.1017, 0.4941], ["O", 0.5501, 0.988, 0.3641], ["Nb", 0.4594, 0.7791, 0.7547], ["Nb", 0.0295, 0.6097, 0.4793], ["O", 0.3566, 0.4624, 0.8146], ["Nb", 0.8276, 0.4261, 0.743], ["Nb", 0.4966, 0.5777, 0.454], ["O", 0.2222, 0.7644, 0.2305], ["O", 0.308, 0.7222, 0.3334], ["O", 0.9444, 0.389, 0.7039], ["O", 0.3056, 0.2619, 0.266], ["Nb", 0.2211, 0.7423, 0.5882], ["Nb", 0.1359, 0.4455, 0.4018], ["O", 0.4811, 0.6301, 0.7211], ["O", 0.1014, 0.79, 0.8459], ["O", 0.8004, 0.6652, 0.3247], ["O", 0.9226, 0.3198, 0.5555], ["Nb", 0.9428, 0.8202, 0.2802], ["O", 0.2748, 0.2042, 0.3533], ["O", 0.806, 0.7948, 0.7295], ["O", 0.9469, 0.6421, 0.4155], ["O", 0.167, 0.323, 0.532], ["Nb", 0.2089, 0.5139, 0.8349], ["O", 0.4882, 0.4077, 0.6632], ["Nb", 0.6603, 0.1922, 0.3678], ["O", 0.8071, 0.0447, 0.8363], ["Nb", 0.4787, 0.7949, 0.3683], ["O", 0.857, 0.4461, 0.4886], ["O", 0.9081, 0.5992, 0.7754], ["O", 0.5125, 0.6105, 0.5259], ["O", 0.4582, 0.6107, 0.2488], ["O", 0.6621, 0.6304, 0.4338], ["O", 0.0167, 0.3326, 0.4514], ["O", 0.4054, 0.1477, 0.487], ["Nb", 0.8959, 0.5734, 0.354], ["Nb", 0.4595, 0.3059, 0.3137], ["Nb", 0.1034, 0.4073, 0.5852], ["O", 0.0177, 0.2144, 0.2543], ["O", 0.7924, 0.5463, 0.6863], ["O", 0.2654, 0.6826, 0.7176], ["Nb", 0.8045, 0.2476, 0.4985], ["O", 0.0904, 0.0118, 0.789], ["Nb", 0.4853, 0.202, 0.5551], ["O", 0.3196, 0.4861, 0.6033], ["O", 0.3242, 0.507, 0.4039], ["O", 0.428, 0.9317, 0.735], ["Nb", 0.3325, 0.1931, 0.4234], ["O", 0.059, 0.7537, 0.3145], ["H", 0.6291, 0.2355, 0.2668], ["H", 0.3799, 0.5379, 0.2308], ["H", 0.8098, 0.1869, 0.2179], ["H", 0.1237, 0.8289, 0.2183], ["H", 0.7914, 0.32, 0.8891], ["H", 0.682, 0.8108, 0.9146], ["H", 0.5657, 0.7768, 0.8777], ["H", 0.0854, 0.4938, 0.914]]}, "structure_after_r2scan": {"lattice_angstrom": [[10.97, 0.0, 0.0], [-5.485, 9.5, 0.0], [0.0, 0.0, 27.117]], "sites_fractional": [["W", 0.216, 0.7147, 0.0747], ["S", 0.8826, 0.381, 0.0164], ["S", 0.8831, 0.3825, 0.132], ["W", 0.3824, 0.0474, 0.0747], ["S", 0.0495, 0.7146, 0.0165], ["S", 0.0482, 0.7139, 0.1318], ["W", 0.2156, 0.2142, 0.0747], ["S", 0.8815, 0.8808, 0.0165], ["S", 0.8823, 0.8817, 0.1321], ["W", 0.3823, 0.5474, 0.0754], ["S", 0.0494, 0.2148, 0.0166], ["S", 0.0488, 0.2144, 0.1324], ["W", 0.5487, 0.8806, 0.0747], ["S", 0.2165, 0.5479, 0.0174], ["S", 0.215, 0.5478, 0.133], ["W", 0.5488, 0.381, 0.075], ["S", 0.2159, 0.0479, 0.0167], ["S", 0.2154, 0.0473, 0.1325], ["W", 0.7151, 0.7142, 0.0747], ["S", 0.3823, 0.3814, 0.0171], ["S", 0.3818, 0.3801, 0.133], ["W", 0.8825, 0.0481, 0.0743], ["S", 0.5476, 0.713, 0.0173], ["S", 0.5495, 0.7148, 0.133], ["W", 0.7159, 0.2148, 0.0746], ["S", 0.3826, 0.8808, 0.0167], ["S", 0.3824, 0.8811, 0.1327], ["W", 0.882, 0.5478, 0.0742], ["S", 0.549, 0.2146, 0.0169], ["S", 0.549, 0.2141, 0.1327], ["W", 0.0488, 0.8812, 0.0743], ["S", 0.7145, 0.5474, 0.0167], ["S", 0.716, 0.548, 0.1327], ["W", 0.0491, 0.3812, 0.0746], ["S", 0.7151, 0.0476, 0.0168], ["S", 0.7162, 0.048, 0.1324], ["O", 0.6819, 0.1885, 0.4278], ["O", 0.0544, 0.0296, 0.5195], ["O", 0.3134, 0.0414, 0.6785], ["O", 0.4844, 0.7411, 0.4362], ["O", 0.0195, 0.8537, 0.2299], ["Nb", 0.1748, 0.9485, 0.5065], ["O", 0.3971, 0.3518, 0.4455], ["Nb", 0.0279, 0.1712, 0.4905], ["O", 0.5484, 0.7151, 0.3318], ["O", 0.0267, 0.2601, 0.6238], ["O", 0.9972, 0.4772, 0.353], ["Nb", 0.7751, 0.8821, 0.7865], ["O", 0.1758, 0.9674, 0.4373], ["O", 0.1224, 0.1747, 0.4334], ["O", 0.6676, 0.9075, 0.734], ["Nb", 0.0501, 0.279, 0.695], ["O", 0.5372, 0.1845, 0.6182], ["O", 0.0653, 0.4614, 0.7979], ["Nb", 0.1679, 0.0481, 0.7251], ["O", 0.1389, 0.6046, 0.4355], ["O", 0.5963, 0.4804, 0.7493], ["O", 0.0968, 0.5577, 0.5337], ["O", 0.7869, 0.2576, 0.2367], ["Nb", 0.9366, 0.3393, 0.2852], ["O", 0.3656, 0.8241, 0.6261], ["O", 0.1125, 0.3036, 0.8495], ["O", 0.3397, 0.2252, 0.7408], ["O", 0.8006, 0.2866, 0.7874], ["O", 0.8657, 0.2786, 0.8831], ["O", 0.6133, 0.1386, 0.5281], ["O", 0.1244, 0.4871, 0.2633], ["O", 0.0798, 0.1054, 0.6834], ["Nb", 0.4914, 0.5096, 0.5851], ["Nb", 0.936, 0.2413, 0.8243], ["O", 0.008, 0.7524, 0.5054], ["O", 0.964, 0.1873, 0.7521], ["O", 0.7907, 0.1999, 0.3318], ["Nb", 0.2779, 0.8295, 0.6894], ["Nb", 0.5672, 0.5827, 0.2809], ["Nb", 0.4056, 0.4313, 0.7478], ["O", 0.2335, 0.3965, 0.7114], ["Nb", 0.1294, 0.6552, 0.2867], ["O", 0.47, 0.444, 0.3377], ["O", 0.3434, 0.6998, 0.8069], ["O", 0.2793, 0.0604, 0.5697], ["O", 0.6339, 0.6478, 0.6258], ["O", 0.4452, 0.1761, 0.3742], ["O", 0.5132, 0.3611, 0.5562], ["O", 0.5351, 0.1718, 0.2913], ["O", 0.1302, 0.8447, 0.7296], ["O", 0.9061, 0.5022, 0.278], ["O", 0.2635, 0.843, 0.5278], ["O", 0.9616, 0.9812, 0.3127], ["O", 0.1117, 0.773, 0.631], ["O", 0.8369, 0.7693, 0.8213], ["O", 0.7273, 0.7393, 0.2478], ["O", 0.192, 0.5605, 0.899], ["Nb", 0.0998, 0.1745, 0.2996], ["Nb", 0.9943, 0.7683, 0.7915], ["O", 0.6265, 0.2551, 0.7172], ["O", 0.0767, 0.3043, 0.3393], ["O", 0.1506, 0.548, 0.6195], ["O", 0.6144, 0.8476, 0.9138], ["O", 0.5947, 0.7693, 0.8091], ["Nb", 0.6851, 0.6109, 0.6915], ["O", 0.696, 0.3738, 0.3557], ["O", 0.5517, 0.4134, 0.2581], ["Nb", 0.4823, 0.2256, 0.677], ["O", 0.8273, 0.0765, 0.4774], ["O", 0.5235, 0.9566, 0.3633], ["Nb", 0.4745, 0.7751, 0.7519], ["Nb", 0.9943, 0.5896, 0.4785], ["O", 0.3591, 0.4596, 0.8084], ["Nb", 0.8202, 0.4035, 0.7361], ["Nb", 0.4792, 0.5589, 0.4512], ["O", 0.2038, 0.774, 0.2385], ["O", 0.2681, 0.6992, 0.3385], ["O", 0.9475, 0.3818, 0.6974], ["O", 0.2684, 0.2234, 0.2642], ["Nb", 0.2028, 0.7254, 0.5874], ["Nb", 0.1172, 0.4449, 0.3982], ["O", 0.4911, 0.624, 0.7178], ["O", 0.1007, 0.773, 0.8382], ["O", 0.7566, 0.6413, 0.3244], ["O", 0.9308, 0.2715, 0.5394], ["Nb", 0.8998, 0.8054, 0.2831], ["O", 0.2411, 0.1854, 0.3521], ["O", 0.8087, 0.7718, 0.7249], ["O", 0.9049, 0.6034, 0.4158], ["O", 0.1821, 0.3353, 0.5209], ["Nb", 0.2195, 0.5194, 0.8345], ["O", 0.4809, 0.3916, 0.6598], ["Nb", 0.6236, 0.1582, 0.3623], ["O", 0.8357, 0.0384, 0.8287], ["Nb", 0.4438, 0.7593, 0.3709], ["O", 0.8313, 0.4177, 0.4926], ["O", 0.9028, 0.5762, 0.7682], ["O", 0.5053, 0.59, 0.523], ["O", 0.4143, 0.569, 0.2472], ["O", 0.6404, 0.6046, 0.4284], ["O", 0.9959, 0.3226, 0.4442], ["O", 0.375, 0.1263, 0.4849], ["Nb", 0.8505, 0.5465, 0.3522], ["Nb", 0.4273, 0.2752, 0.3093], ["Nb", 0.1078, 0.398, 0.5746], ["O", 0.9939, 0.2076, 0.2538], ["O", 0.7806, 0.5203, 0.6787], ["O", 0.2775, 0.6764, 0.7133], ["Nb", 0.7759, 0.217, 0.4904], ["O", 0.0487, 0.9825, 0.7789], ["Nb", 0.4634, 0.1729, 0.5509], ["O", 0.3128, 0.4583, 0.5996], ["O", 0.3123, 0.5151, 0.3989], ["O", 0.4411, 0.9265, 0.7301], ["Nb", 0.2989, 0.1703, 0.4202], ["O", 0.0169, 0.7386, 0.3174], ["H", 0.6052, 0.2094, 0.2647], ["H", 0.3146, 0.5336, 0.2425], ["H", 0.7741, 0.1742, 0.2198], ["H", 0.1001, 0.8376, 0.2241], ["H", 0.7743, 0.2693, 0.8876], ["H", 0.71, 0.8659, 0.9153], ["H", 0.5866, 0.8168, 0.8802], ["H", 0.0993, 0.5232, 0.9134]]}, "definitions": "The barrier for holes is the channel's valence edge less the insulator's, and that for electrons is the insulator's conduction edge less the channel's. By our own rule, the glass's valence edge passes over one filled level for every 20 anions, which in oxides usually puts it 0.2 to 0.7 eV under the highest, and with nitrogen can put it further. Its conduction edge passes over up to as many empty levels that are spread over fewer than ten atoms.", "run_times": ["r²SCAN and HSE06 on the channel in our DFT code, 2 runs (3 to 12 atoms): 22 to 28 s each on 16 vCPUs (AMD EPYC, Intel Xeon).", "melt, quench and vibrations of the glass with PET-MAD, 6 runs (98 atoms): 1,696 to 1,790 s each on 4 vCPUs (Intel Xeon).", "r²SCAN relaxation of the glass in our DFT code, 6 runs (98 atoms): 217 to 749 s each on 16 vCPUs (AMD EPYC, Intel Xeon).", "levels of the glass in our DFT code, once with HSE06 and twice with dielectric-dependent PBE0, 6 runs (98 atoms): 242 to 459 s each on 16 vCPUs (AMD EPYC).", "melt and quench of the film with PET-MAD, 16 runs (124 atoms): 790 to 2,065 s each on 4 vCPUs (AMD EPYC, Intel Xeon).", "relaxation of the sheet on the film with PET-MAD and D3, 16 runs (160 atoms): 249 to 810 s each on 4 vCPUs (AMD EPYC, Intel Xeon).", "r²SCAN+rVV10 relaxation of the stack in our DFT code, 16 runs (160 atoms): 60 to 149 s each on 16 vCPUs (AMD EPYC, Intel Xeon)."]}